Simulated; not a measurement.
{"formula": "LaScS3", "space_group": "Pnma", "property": "effective masses", "method": {"name": "r²SCAN without spin–orbit coupling or phonons, as the bare bands' conductivity masses, averaged over each edge's carriers at 300 K", "program": "The DFT code and BoltzTraP2 26.3.1", "known_error": "In our tests against HSE06 with spin–orbit coupling, r²SCAN's mean masses were 8% off for the electrons of 12 semiconductors and 13% off for the holes of nine, which were mostly too light."}, "notes": ["A carrier's mass is the harmonic mean over directions.", "The distance to the next band is the least at one k-point, among the states within 0.1 eV of the edge.", "The remaining notes are on the crystal's structure and ground state.", "The gap in r²SCAN is typically 20 to 30% too narrow, by our tests."], "structure": {"cell": {"a": 7.205, "b": 9.639, "c": 6.588}, "sites": [["La", "4c", 0.0929, 0.25, 0.4677], ["Sc", "4a", 0, 0, 0], ["S", "4c", 0.468, 0.25, 0.6172], ["S", "8d", 0.1897, 0.558, 0.6825]], "relaxed_in": "r²SCAN", "starting_structure": "a calculated one from the Materials Project"}, "values": {"electron_mass_mₑ": 1.2, "electron_masses_by_direction_mₑ": {"along a": 1.0, "along b": 1.1, "along c": 2.0}, "electron_density_of_states_mass_mₑ": 1.3, "effective_density_of_conduction_states_at_300_K_per_cm3": 3.7e+19, "conduction_bottom_at": "Γ", "distance_to_the_next_conduction_band_eV": 0.08, "hole_mass_mₑ": 0.59, "hole_masses_by_direction_mₑ": {"along b": 0.3, "along a": 1.1, "along c": 1.2}, "hole_density_of_states_mass_mₑ": 0.68, "effective_density_of_valence_states_at_300_K_per_cm3": 1.4e+19, "valence_top_at": "Γ", "distance_to_the_next_valence_band_eV": 0.08}, "ground_state": {"method": "r²SCAN", "program": "dft", "energy_above_hull_meV_per_atom": 0, "magnetic_order": "none"}, "run_times": {"this_property": ["r²SCAN single point with band energies, 6 runs (20 atoms, 24 k-points): from 11 s (bands at 30 k-points) to 37 s (bands at 250 k-points) on 16 vCPUs (AMD EPYC), summing to 2.6 min.", "BoltzTraP2, band interpolation and Boltzmann transport (20 atoms, 8 bands, 556 irreducible k-points): 10 s on 4 vCPUs (Intel Xeon).", "Together these used 43 vCPU-minutes."]}}